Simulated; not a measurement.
{"formula": "Ba2YTaO6", "space_group": "I4/m", "property": "band gap", "method": {"name": "HSE06, without phonons or spin–orbit coupling, but for the values that name the coupling", "program": "dft"}, "notes": ["The change that spin–orbit coupling makes to the gap is from HSE06 made self-consistent with it.", "Coordinates of k are in the reciprocal axes of the conventional cell."], "values": {"band_gap_eV": 5.08, "gap_type": "direct", "valence_top_at": "Γ", "conduction_bottom_at": "Γ", "least_direct_gap_eV": 5.08, "band_gap_with_spin_orbit_eV": 5.02, "least_direct_gap_with_spin_orbit_eV": 5.02}, "measured": ["Measured on Ba2YTaO6 (Fm-3m): band gap 4.6 eV (powder, diffuse reflectance)."], "structure": {"cell": {"a": 5.965, "c": 8.48}, "sites": [["Ba", "4d", 0, 0.5, 0.25], ["Y", "2a", 0, 0, 0], ["Ta", "2b", 0, 0, 0.5], ["O", "4e", 0, 0, 0.2645], ["O", "8h", 0.2394, 0.29, 0]], "relaxed_in": "r²SCAN", "starting_structure": "a calculated one from the Materials Project"}, "ground_state": {"method": "r²SCAN", "program": "dft", "energy_above_hull_meV_per_atom": 0, "band_gap_eV": 4.09, "band_gap_with_spin_orbit_eV": 4.02, "magnetic_order": "none"}, "notes_on_the_results": {"notes": ["The valence bands are as high at a point near k = (0.14, 0.14, 0), to within 0.01 eV."], "on_the_method": {"known_error": "In our tests on 35 oxides of early transition metals to which it gave over 4 eV, HSE06's gap was always wider than the measured one, mostly an edge of absorption, by 1.0 eV on average."}}, "run_times": {"this_property": ["HSE06 single point with band energies, 2 runs (10 atoms): 11 s (4×4×4 k-mesh, bands at 2 k-points) and 13 s (3×3×3 k-mesh, bands at 1 k-point) on 16 vCPUs.", "HSE06+SOC single point with band energies (10 atoms, 3×3×3 k-mesh, bands at 1 k-point): 32 s on 16 vCPUs (AMD EPYC).", "Together these used 15 vCPU-minutes."]}}